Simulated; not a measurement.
{"formula": "CsRbTcF6", "space_group": "P-31c", "property": "relaxed structure and formation energy", "method": {"name": "r²SCAN", "program": "dft", "known_error": "On oxides and halides in our tests, it missed measured formation enthalpies by 0.07 eV per atom and volumes by 1% on average. Its competing phases and elements may have used any of our builds. Put on one zero, their energies agreed within 0.13 meV per atom in nine of ten, but about one magnetic run in fifty ended in another state."}, "notes": ["A learned potential took the relaxation's first steps, and DFT finished it. No distortion of lower symmetry was looked for, except any that an order of spins or orbitals brings, so the crystal may be unstable against one.", "The hull is built from a list of measured and predicted phases of these elements, in the same method. Most of those were relaxed by a learned potential and then loosely by DFT, which in a few left the potential's cell as it was.", "In our tests the cohesive energies of 22 transition metals missed by 0.4 eV per atom on average, and a compound carries its elements' errors in proportion.", "The density takes Tc's mass number as 98.", "The formation energy is relative to bcc Cs, bcc Rb, hcp Tc and F₂ molecules.", "Our list of phases has no other structure of this formula, so none was compared.", "Technetium has no stable isotope, so this crystal is radioactive.", "r²SCAN can choose the wrong magnetic order, or give one to a crystal that really has none."], "caution": "Some of these results are doubtful; see the notes after them.", "structure": {"cell": {"a": 6.696, "c": 10.217}, "sites": [["Cs", "2b", 0, 0, 0], ["Rb", "2c", "1/3", "2/3", 0.25], ["Tc", "2d", "2/3", "1/3", 0.25], ["F", "12i", 0.0924, 0.4269, 0.643]], "relaxed_in": "r²SCAN", "before_relaxation": {"source": "a calculated one from the Alexandria database", "space_group": "P-31c", "cell": {"a": 6.865, "c": 9.655}, "sites": [["Cs", "2b", 0, 0, 0], ["Rb", "2c", "1/3", "2/3", 0.25], ["Tc", "2d", "2/3", "1/3", 0.25], ["F", "12i", 0.0936, 0.4282, 0.6366]]}}, "values": {"formation_energy_eV_per_atom": -2.827, "energy_above_hull_meV_per_atom": 53, "cohesive_energy_eV_per_atom": 4.27, "band_gap_eV": 2.88, "gap_is_direct": false, "least_direct_gap_eV": 4.28, "density_g_per_cm3": 3.6, "volume_Å3_per_atom": 22.04, "magnetic_order": "ferromagnetic", "kind_of_order_is_decided_in_this_method": false, "net_moment_μB_per_formula_unit": 3.0, "dimensions_of_bonding": 3, "is_polar": false, "nearest_neighbours_Å": {"Tc–F": 1.95, "Rb–F": 2.82, "Cs–F": 2.99}, "neighbours": {"Cs": "6 F at 2.99 Å [CsF₆ octahedron, angles 82 to 98°]", "Rb": "6 F at 2.82 Å", "Tc": "6 F at 1.95 Å [TcF₆ octahedron]", "F": "1 Tc at 1.95 Å, 1 Rb at 2.82 Å and 1 Cs at 2.99 Å"}, "shortest_distances_of_other_pairs_Å": {"Rb–Tc": 3.87}, "lowest_mixture_of_other_formulas": [{"formula": "Cs2TcF6", "space_group": "P-3m1", "share_of_atoms": 0.5, "formation_energy_eV_per_atom": -2.886, "structure_is_from": "the Materials Project"}, {"formula": "Rb2TcF6", "space_group": "P-3m1", "share_of_atoms": 0.5, "formation_energy_eV_per_atom": -2.873}], "energy_above_that_mixture_meV_per_atom": 53}, "notes_on_the_results": {"notes": ["Another state ties with parallel spins, which are shown by convention.", "The lowest orders that were compared lie within 1 meV per magnetic atom of each other, so in this method the crystal would order only below about 10 K, if at all, unless other pairs of spins couple more strongly.", "The magnetic order is undecided, since the lowest states are too close to rank with confidence.", "The gap depends on the order: in r²SCAN and on the same k-points, another state, with opposed spins and no net moment, has a gap that is 0.06 eV wider.", "The band gap runs from the top of the valence bands at Γ in the majority spin to the bottom of the conduction bands at Γ in the other. The least direct gap within one spin lies at Γ.", "Without a U, the gap in r²SCAN of a compound with moments on an open d shell can be several times too narrow."]}, "run_times": {"relaxation_and_ground_state": ["The learned potential PET-MAD, first guess at the structure, which DFT may not use (18 atoms): 12 s on 4 vCPUs (AMD EPYC).", "r²SCAN single point, 5 runs (18 atoms, 24 k-points): from 10 s to 20 s (both of those: spin-polarised, light settings) on 4 vCPUs (Intel Xeon), summing to 74 s.", "r²SCAN single point, 6 runs (spin-polarised): from 5 s to 20 s (both of those: 36 atoms, 12 k-points, light settings) on 16 vCPUs, summing to 77 s.", "r²SCAN relaxation (18 atoms, 24 k-points, spin-polarised, 10 steps): 21 s on 16 vCPUs (Intel Xeon).", "r²SCAN single point with band energies, 2 runs (18 atoms, 144 k-points, spin-polarised): 12 s (bands at 9 k-points) and 15 s (bands at 25 k-points) on 16 vCPUs (Intel Xeon).", "Together these used 39 vCPU-minutes."]}}